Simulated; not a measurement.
{"formula": "LiTaO3", "space_group": "P-1", "property": "band gap under pressure", "method": {"name": "r²SCAN, from cells of slightly less and more volume with the shape and atoms relaxed, at 0 K", "program": "dft", "known_error": "In our tests of r²SCAN on nine mostly stiff crystals without moments, the gap's dE/d ln V was on average 1.0 eV from the measured one and its dE/dP 7 meV per GPa, though a soft crystal's error per GPa can be many times that."}, "notes": ["The slopes leave out spin–orbit coupling, which can change them.", "The remaining notes are on the crystal's structure and ground state.", "In a wide-gap oxide of Ti, V, Nb, Ta, Mo or W, the gap in r²SCAN is typically 0 to 15% below the measured edge of absorption, by our tests."], "caution": "Some of these results are doubtful; see the notes after them.", "structure": {"cell": {"a": 5.082, "b": 5.159, "c": 5.316, "alpha": 77.25, "beta": 64.97, "gamma": 79.41}, "sites": [["Li", "2i", 0.2043, 0.4563, 0.1637], ["Ta", "2i", 0.3287, 0.0209, 0.8138], ["O", "2i", 0.0268, 0.7714, 0.9433], ["O", "2i", 0.3308, 0.1974, 0.4553], ["O", "2i", 0.4552, 0.7588, 0.1064]], "relaxed_in": "r²SCAN", "starting_structure": "a calculated one from the Alexandria database"}, "values": {"gap_slope_with_pressure_meV_per_GPa": 2.2, "gap_slope_with_log_volume_eV": -0.15, "least_direct_gap_slope_with_log_volume_eV": -0.15, "hydrostatic_bulk_modulus_GPa": 67.4}, "measured": ["Measured on LiTaO3 (trigonal, R3c): bulk modulus 126.36 GPa (298 K, Hill average of measured adiabatic single-crystal elastic constants).", "Measured on LiTaO3 (trigonal, R3c): bulk modulus 126.36 GPa (298 K, adiabatic, Hill average of single-crystal elastic constants)."], "ground_state": {"method": "r²SCAN", "program": "dft", "energy_above_hull_meV_per_atom": 63, "band_gap_eV": 4.79, "band_gap_with_spin_orbit_eV": 4.77, "magnetic_order": "none"}, "notes_on_the_results": {"notes": ["With 2% less and more volume (steps of 0.02 in ln V), and the shape and atoms relaxed, the pressure changes by +1.36 and −1.34 GPa, which is a bulk modulus of 67.4 GPa. Each 1% of volume changes a by 0.25%, b by 0.59% and c by 0.12%, and the angles too.", "The r²SCAN gap changes by +2 meV when squeezed and by −4 meV when stretched, so dE/d ln V is −0.15 eV and dE/dP is 2.2 meV per GPa.", "The least direct gap changes by +3 meV when squeezed and by −3 meV when stretched, so its dE/d ln V is −0.15 eV and its dE/dP is 2.2 meV per GPa.", "A slope of under 1 eV in the volume is within the method's error, so even its sign is unsure.", "The remaining notes are on the crystal's structure and ground state.", "The crystal lies 63 meV per atom above another structure of this formula, a measured one (COD 2101846) in space group R3c."]}, "run_times": {"this_property": ["r²SCAN relaxation in a fixed cell, 11 runs (10 atoms, 336 k-points): from 12 s (4 steps) to 22 s (6 steps) on 16 vCPUs (AMD EPYC), summing to 2.9 min.", "r²SCAN single point with band energies, 2 runs (10 atoms, 80 k-points, bands at 129 k-points): 12 to 13 s each on 4 vCPUs (AMD EPYC).", "r²SCAN single point with band energies (10 atoms, 80 k-points, bands at 149 k-points): 6 s on 16 vCPUs (AMD EPYC).", "Together these used 49 vCPU-minutes."]}}